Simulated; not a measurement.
{"formula": "Na2La2Ti3O10", "space_group": "I4/mmm", "property": "band gap", "method": {"name": "HSE06, without phonons or spin–orbit coupling, but for the values that name the coupling", "program": "dft", "known_error": "In our tests on 25 oxides of early transition metals to which it gave 2 to 4 eV, HSE06 missed the measured gap, mostly an edge of absorption, by 0.4 eV on average, and was usually too wide."}, "notes": ["Coordinates of k are in the reciprocal axes of the conventional cell."], "structure": {"cell": {"a": 3.843, "c": 28.59}, "sites": [["Na", "4e", 0, 0, 0.2886], ["La", "4e", 0, 0, 0.4246], ["Ti", "2a", 0, 0, 0], ["Ti", "4e", 0, 0, 0.1485], ["O", "4c", 0, 0.5, 0], ["O", "4e", 0, 0, 0.0674], ["O", "4e", 0, 0, 0.2092], ["O", "8g", 0, 0.5, 0.134]], "relaxed_in": "r²SCAN", "starting_structure": "a measured one from the Crystallography Open Database"}, "values": {"band_gap_eV": 3.66, "gap_type": "indirect", "valence_top_at": "zone-boundary point k = (0.5, 0.5, 0)", "conduction_bottom_at": "Γ", "least_direct_gap_eV": 3.82, "least_direct_gap_at": "Γ", "band_gap_with_spin_orbit_eV": 3.66}, "measured": ["Measured: band gap 3.5 eV (powder)."], "ground_state": {"method": "r²SCAN", "program": "dft", "energy_above_hull_meV_per_atom": 6, "band_gap_eV": 2.59, "magnetic_order": "none"}, "notes_on_the_results": {"notes": ["Spin–orbit coupling doesn't change the gap in r²SCAN on this structure, and so is taken not to change HSE06's."]}, "run_times": {"this_property": ["HSE06 single point with band energies (17 atoms, 49 k-points, bands at 5 k-points): 25 s on 16 vCPUs (AMD EPYC).", "r²SCAN+SOC single point with band energies (17 atoms, 49 k-points, with a search for the band edges over many further k-points): 23 s on 16 vCPUs (AMD EPYC).", "Together these used 13 vCPU-minutes.", "Of these, the runs added for a study of the band edges with spin–orbit coupling (methods run: r²SCAN+SOC) used 6.1 vCPU-minutes.", "A calculation may also rest on runs that weren't added for it."]}}